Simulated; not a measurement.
{"material": "amorphous SiO₂/largely crystalline HfO₂ with an oxide layer of 75% Lu and 25% Be", "family": "dipole layers between amorphous silica and largely crystalline hafnia", "design": {"dopant": "Lu", "codopant": "Be", "share": 25}, "added_cations_1e14_per_cm2": {"Be": 1.81, "Lu": 5.44}, "method": "Learned potentials made this structure. NEP89 quenched the two films, and PET-MAD relaxed them, and then, with every mass set to 25 u, melted the middle of the stack at 5000 K, held it at 3200 K for 4.5 ps, cooled it to 1400 K in 9 ps and then to 100 K, and relaxed it. r²SCAN at 500 eV (PAW, Γ point, dipole correction) then relaxed it for up to 12 steps, towards 0.12 eV/Å. Atoms tagged 0 stayed where the potentials put them, and those tagged 2 moved as one body. The undoped stacks' and crystalline oxides' values were calculated beforehand in the DFT code, with the same PAW files. A threshold shift is the vacuum step of a blank, which is the same stack with a layer of HfO₂, less this stack's.", "check_against_measurements": "This method missed its check: for six elements, differences between mean shifts were 0.32 V off, where 0.25 was allowed and predicting no change gives 0.44. That supports a large change's direction, and not its size. The other quantities are unchecked. No measured shift was compared for Be. No measured shift was compared for Lu.", "limits": "There is no silicon channel, gate metal or fixed charge, and the layer was put at the interface by hand. The potentials have no explicit long-range electrostatics. PET-MAD's energies favour large dipoles more than r²SCAN's do, so it probably exaggerates differences between layers. The slab's free faces can set its gap. The melt's height is fixed by an assumed volume for each oxide, which the added thickness mostly repeats.", "note": "This is one small glass. Its step scatters from glass to glass by 0.6 to 1.2 V, depending on the layer, so only the mean of many is a prediction. A state's shares are as the DFT code divides it among the atoms, and another division would give other shares.", "zero_of_the_shifts": "The blank only adds HfO₂ to HfO₂, which should shift nothing, yet its vacuum step lies 0.26 ± 0.05 V from that of the stack with no layer, for an unknown cause. So the zero of these shifts is unsure by about that much, and those from the blank were mostly more negative than the measured ones. This layer's mean shift is negative from the blank and positive from the stack with no layer, so the calculation doesn't show which way it moves a threshold.", "threshold_shift_of_all_cells_V": {"mean": -0.246, "standard_error": 0.077, "cells": 128, "mean_from_the_stack_with_no_layer": 0.019}, "r2SCAN": {"vacuum_step_hafnia_less_silica_eV": -1.611, "slab_gap_eV": 4.008, "highest_filled_state_shares": {"O": 0.84, "Si": 0.02, "Hf": 0.01, "Lu": 0.13, "Be": 0.0}, "lowest_empty_state_shares": {"O": 0.47, "Si": 0.0, "Hf": 0.48, "Lu": 0.05, "Be": 0.0}, "threshold_shift_V": 0.877, "largest_force_left_eV_per_angstrom": 0.105, "dopants": {"Be": {"effective_coordination_number": 3.49, "oxygen_bond_angstrom": 1.612, "share_of_its_oxygens_on_Si": 0.29, "share_of_its_oxygens_on_Hf": 1.0}, "Lu": {"effective_coordination_number": 4.87, "oxygen_bond_angstrom": 2.169, "share_of_its_oxygens_on_Si": 0.55, "share_of_its_oxygens_on_Hf": 0.5}}, "Si_O_Si_bridges": 39, "oxygens_on_one_Si": 18, "O_O_bonds": 0}, "structure_from_the_learned_potentials": {"cell_angstrom": [10.5, 10.5, 29.0], "elements": "O O Si O O O O O O O Si O O O Si Si O O Si Si O O Si Si O O Si O Si Si O Si Si Si Si Si O Si Si O Si O Si O O O O O Si O O O O O O Si O O O O O O O Si O O Si O O O O O O Hf Hf Hf O O O Hf O O O O O Hf O O O Hf Hf Hf O O O Hf O O O O O Hf O O O O O O O Hf O O O O Hf O Hf O O Hf Hf O O O Hf O O O O O Hf O Hf Hf Hf Hf O Hf O O O Hf O Hf O Lu O Be Lu Lu Be Lu O O O Lu O O O O O O Lu", "tags": "1010001011010010111101101000001110001111111110101111000010000010000101112211222121112211111212222121121221212212111112122111222222211112111222211111111111111111111", "positions_angstrom": [[8.3, 8.537, 10.265], [10.096, 2.97, 6.306], [0.025, 10.282, 11.054], [10.276, 7.886, 8.429], [8.275, 9.634, 7.786], [0.673, 5.413, 7.547], [9.448, 5.596, 10.521], [6.567, 9.819, 5.641], [1.422, 6.445, 9.997], [9.203, 0.573, 10.612], [7.968, 6.648, 6.655], [5.334, 6.636, 13.428], [10.433, 0.871, 7.85], [6.603, 4.826, 8.647], [5.358, 6.811, 11.805], [10.237, 1.318, 6.296], [2.315, 2.476, 15.851], [3.883, 3.936, 13.312], [4.687, 2.952, 12.278], [2.514, 5.647, 10.864], [8.426, 7.992, 5.799], [3.484, 2.161, 11.44], [6.54, 7.245, 14.392], [3.906, 7.888, 8.205], [3.973, 6.332, 11.121], [9.047, 0.356, 5.671], [1.273, 0.52, 8.681], [5.052, 3.951, 6.825], [8.095, 9.594, 6.173], [8.754, 8.41, 8.737], [5.376, 3.794, 11.088], [4.539, 9.457, 10.85], [3.116, 2.682, 9.91], [2.573, 0.771, 6.141], [4.541, 2.48, 7.276], [5.128, 10.182, 6.306], [0.742, 0.744, 12.126], [10.181, 3.306, 13.247], [9.361, 8.711, 16.406], [7.83, 7.28, 13.448], [6.57, 4.559, 10.272], [5.47, 1.888, 13.164], [2.355, 4.479, 13.572], [2.738, 4.242, 10.077], [9.667, 4.702, 13.95], [2.347, 10.496, 7.577], [5.452, 0.172, 10.363], [4.578, 6.407, 8.056], [9.337, 4.018, 10.316], [10.062, 3.308, 11.609], [6.606, 6.002, 11.084], [7.785, 3.56, 10.55], [7.896, 7.128, 8.224], [5.435, 1.147, 6.988], [3.135, 2.264, 6.48], [9.962, 4.317, 7.268], [1.912, 5.472, 12.364], [4.354, 2.448, 8.882], [2.32, 7.533, 7.966], [6.473, 6.124, 6.298], [8.878, 5.3, 6.545], [1.109, 0.936, 5.46], [3.92, 8.598, 9.633], [0.96, 6.769, 8.441], [9.624, 3.639, 8.715], [4.681, 8.892, 7.191], [5.628, 5.337, 7.448], [1.836, 1.861, 9.405], [3.78, 10.468, 5.382], [10.165, 8.977, 12.018], [0.036, 8.89, 17.497], [0.998, 9.915, 9.809], [5.89, 5.682, 21.608], [7.145, 2.18, 23.189], [10.292, 5.602, 18.862], [10.497, 2.088, 19.097], [8.613, 5.684, 21.794], [5.891, 2.181, 21.607], [5.853, 0.431, 23.564], [6.931, 7.202, 18.153], [5.851, 7.437, 23.563], [5.563, 8.86, 17.77], [4.284, 7.406, 19.909], [7.269, 4.343, 19.878], [0.598, 3.933, 23.555], [9.729, 7.433, 22.082], [8.469, 1.968, 18.564], [10.082, 7.336, 19.896], [7.287, 7.132, 19.983], [5.774, 0.203, 14.35], [3.801, 2.215, 18.704], [7.147, 9.179, 23.189], [6.821, 6.154, 15.627], [3.365, 2.183, 21.803], [5.893, 9.178, 21.606], [9.728, 3.932, 22.081], [0.599, 0.432, 23.556], [7.897, 8.728, 17.169], [8.615, 9.182, 21.795], [4.309, 3.864, 20.013], [4.602, 0.682, 19.958], [4.477, 7.435, 22.093], [3.818, 0.33, 14.895], [8.294, 7.431, 23.612], [3.04, 3.933, 23.615], [1.854, 5.664, 18.461], [5.852, 3.935, 23.564], [10.443, 4.586, 16.957], [8.292, 3.933, 23.608], [1.89, 9.181, 23.189], [9.974, 3.944, 19.87], [0.598, 7.432, 23.556], [6.666, 0.513, 16.074], [1.211, 10.426, 14.604], [3.773, 5.591, 19.158], [9.2, 10.091, 15.591], [6.919, 2.54, 19.67], [0.641, 5.677, 21.599], [9.494, 2.094, 14.112], [1.891, 5.68, 23.188], [7.146, 5.683, 23.189], [9.571, 7.338, 15.592], [2.294, 8.972, 19.045], [5.755, 2.575, 18.07], [9.728, 0.433, 22.083], [3.363, 9.185, 21.803], [3.039, 0.433, 23.618], [3.363, 5.684, 21.802], [0.638, 2.18, 21.601], [8.294, 0.431, 23.61], [4.479, 0.433, 22.094], [10.122, 0.333, 19.95], [8.926, 5.398, 15.715], [0.439, 9.062, 19.424], [4.192, 9.382, 19.103], [4.479, 3.935, 22.092], [7.796, 3.679, 16.108], [1.918, 4.179, 16.72], [5.436, 5.851, 18.006], [0.64, 9.178, 21.601], [8.611, 2.182, 21.795], [1.892, 2.182, 23.187], [3.037, 7.433, 23.616], [2.011, 0.634, 16.233], [3.421, 0.439, 17.745], [9.023, 7.16, 11.77], [1.336, 3.197, 13.465], [6.539, 9.441, 16.586], [2.581, 0.734, 13.109], [7.35, 10.311, 11.093], [7.14, 5.725, 20.554], [5.831, 4.294, 16.633], [0.206, 1.336, 17.221], [2.293, 5.156, 15.034], [5.671, 8.383, 11.506], [8.615, 1.648, 16.326], [7.448, 10.419, 13.164], [1.876, 2.767, 18.681], [3.52, 9.766, 12.034], [6.099, 8.685, 15.063], [8.592, 6.039, 17.79], [3.789, 4.092, 17.472], [9.723, 10.498, 13.632]]}, "structure_after_r2SCAN": {"cell_angstrom": [10.5, 10.5, 29.0], "elements": "O O Si O O O O O O O Si O O O Si Si O O Si Si O O Si Si O O Si O Si Si O Si Si Si Si Si O Si Si O Si O Si O O O O O Si O O O O O O Si O O O O O O O Si O O Si O O O O O O Hf Hf Hf O O O Hf O O O O O Hf O O O Hf Hf Hf O O O Hf O O O O O Hf O O O O O O O Hf O O O O Hf O Hf O O Hf Hf O O O Hf O O O O O Hf O Hf Hf Hf Hf O Hf O O O Hf O Hf O Lu O Be Lu Lu Be Lu O O O Lu O O O O O O Lu", "tags": "1010001011010010111101101000001110001111111110101111000010000010000101112211222121112211111212222121121221212212111112122111222222211112111222211111111111111111111", "positions_angstrom": [[8.379, 8.527, 10.284], [10.096, 2.97, 6.306], [0.136, 10.304, 11.048], [10.276, 7.886, 8.429], [8.275, 9.634, 7.786], [0.673, 5.413, 7.547], [9.486, 5.633, 10.436], [6.567, 9.819, 5.641], [1.449, 6.479, 10.005], [9.281, 0.568, 10.653], [7.968, 6.648, 6.655], [5.459, 6.698, 13.418], [10.433, 0.871, 7.85], [6.603, 4.826, 8.647], [5.423, 6.845, 11.787], [10.237, 1.318, 6.296], [2.676, 2.467, 15.813], [3.969, 4.015, 13.247], [4.722, 2.978, 12.235], [2.561, 5.685, 10.853], [8.426, 7.992, 5.799], [3.501, 2.198, 11.418], [6.697, 7.314, 14.33], [3.906, 7.888, 8.205], [4.021, 6.359, 11.134], [9.047, 0.356, 5.671], [1.273, 0.52, 8.681], [5.052, 3.951, 6.825], [8.095, 9.594, 6.173], [8.754, 8.41, 8.737], [5.427, 3.785, 11.049], [4.573, 9.471, 10.815], [3.11, 2.705, 9.89], [2.573, 0.771, 6.141], [4.541, 2.48, 7.276], [5.128, 10.182, 6.306], [0.875, 0.806, 12.066], [10.295, 3.4, 13.189], [9.588, 8.82, 16.318], [7.959, 7.41, 13.366], [6.615, 4.58, 10.264], [5.438, 1.891, 13.156], [2.45, 4.54, 13.549], [2.764, 4.274, 10.067], [9.806, 4.829, 13.839], [2.347, 10.496, 7.577], [5.478, 0.19, 10.326], [4.578, 6.407, 8.056], [9.381, 4.054, 10.296], [10.172, 3.368, 11.559], [6.639, 6.012, 11.071], [7.842, 3.604, 10.584], [7.896, 7.128, 8.224], [5.435, 1.147, 6.988], [3.135, 2.264, 6.48], [9.962, 4.317, 7.268], [1.956, 5.528, 12.358], [4.354, 2.448, 8.882], [2.32, 7.533, 7.966], [6.473, 6.124, 6.298], [8.878, 5.3, 6.545], [1.109, 0.936, 5.46], [3.932, 8.598, 9.627], [0.96, 6.769, 8.441], [9.624, 3.639, 8.715], [4.681, 8.892, 7.191], [5.628, 5.337, 7.448], [1.829, 1.878, 9.39], [3.78, 10.468, 5.382], [10.314, 9.021, 12.035], [0.311, 9.061, 17.358], [1.046, 9.889, 9.783], [6.236, 5.739, 21.488], [7.491, 2.237, 23.07], [10.556, 5.658, 18.744], [10.746, 2.162, 18.982], [8.96, 5.741, 21.675], [6.237, 2.238, 21.488], [6.199, 0.488, 23.444], [7.179, 7.28, 18.099], [6.198, 7.494, 23.444], [5.813, 8.932, 17.716], [4.61, 7.442, 19.811], [7.562, 4.392, 19.768], [0.944, 3.99, 23.436], [10.076, 7.489, 21.963], [8.709, 2.025, 18.48], [10.384, 7.397, 19.779], [7.597, 7.197, 19.909], [5.901, 0.218, 14.341], [4.064, 2.253, 18.568], [7.493, 9.236, 23.07], [7.045, 6.232, 15.541], [3.712, 2.24, 21.684], [6.24, 9.234, 21.486], [10.074, 3.989, 21.962], [0.945, 0.489, 23.437], [8.144, 8.807, 17.115], [8.961, 9.238, 21.676], [4.615, 3.908, 19.89], [4.92, 0.758, 19.84], [4.824, 7.492, 21.974], [3.933, 0.243, 14.877], [8.641, 7.487, 23.493], [3.386, 3.989, 23.496], [2.098, 5.688, 18.373], [6.198, 3.992, 23.445], [10.659, 4.642, 16.865], [8.639, 3.989, 23.488], [2.236, 9.238, 23.069], [10.268, 4.01, 19.766], [0.944, 7.489, 23.437], [6.835, 0.582, 16.017], [1.296, 10.538, 14.557], [4.037, 5.636, 19.054], [9.344, 10.197, 15.518], [7.142, 2.606, 19.535], [0.987, 5.733, 21.48], [9.58, 2.208, 14.05], [2.238, 5.737, 23.068], [7.493, 5.739, 23.069], [9.791, 7.443, 15.507], [2.577, 8.869, 18.932], [5.998, 2.652, 17.918], [10.074, 0.49, 21.964], [3.709, 9.242, 21.684], [3.385, 0.49, 23.499], [3.71, 5.741, 21.682], [0.984, 2.237, 21.482], [8.64, 0.488, 23.491], [4.825, 0.49, 21.975], [10.475, 0.399, 19.831], [9.148, 5.495, 15.656], [0.74, 9.104, 19.295], [4.443, 9.43, 19.036], [4.826, 3.992, 21.972], [8.012, 3.783, 16.031], [2.132, 4.15, 16.67], [5.721, 5.889, 17.928], [0.986, 9.234, 21.482], [8.957, 2.238, 21.675], [2.238, 2.239, 23.068], [3.384, 7.489, 23.497], [2.219, 0.628, 16.154], [3.597, 0.447, 17.732], [9.253, 7.181, 11.782], [1.436, 3.252, 13.469], [6.776, 9.502, 16.529], [2.707, 0.773, 13.076], [7.393, 10.301, 11.046], [7.456, 5.775, 20.434], [6.03, 4.38, 16.483], [0.423, 1.517, 17.077], [2.426, 5.196, 15.012], [5.718, 8.418, 11.472], [8.812, 1.753, 16.255], [7.523, 10.49, 13.115], [2.142, 2.819, 18.597], [3.549, 9.769, 11.99], [6.267, 8.737, 15.037], [8.842, 6.14, 17.701], [4.018, 4.186, 17.384], [9.805, 10.612, 13.554]]}, "run_times": ["melt and quench of 2 cells with the learned potential PET-MAD, 64 runs (163 atoms): 2,660 to 5,688 s each on 4 vCPUs (AMD EPYC, Intel Xeon).", "r²SCAN relaxation, 128 runs (163 atoms): 134 to 571 s each on 16 vCPUs (AMD EPYC, Intel Xeon).", "HSE06 single point, 4 runs (163 atoms): 427 to 854 s each on 16 vCPUs (AMD EPYC, Intel Xeon)."]}